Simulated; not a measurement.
{"formula": "C8H11Cl2NPtSe", "space_group": "P-1", "property": "orbital make-up of the electronic states", "method": {"name": "r²SCAN+rVV10, with Löwdin's projections of the states", "program": "our DFT code", "known_error": "In our tests on 61 crystals, our DFT code and VASP agreed within 0.05 eV on a centre and 1 point on a share nine times in ten, but another choice of orbitals often changes a share by 10 to 60% of itself, and typically moves a centre by 0.1 eV, or by 0.3 for an early metal's d and 0.7 for a metal's p."}, "notes": ["Our DFT code projects the states on free atoms' orbitals, made orthogonal by Löwdin's method, and our own script averages over energy, so counts and shares are approximate.", "A shell's centre is the mean energy of the middle 80% of its filled states, over all its element's atoms, and its marks are the means around their 10% and 90% points. Its count includes its share of the bonds, so a formally empty shell has one too.", "Energies are from the valence-band top, and states are counted down to −12 eV. A shell may have gaps between its marks, so its centre is a mean and needn't be a level. Weight in a distant band can pull a mark far out, and the centre too.", "The shares of the highest filled and the lowest empty state are means over any states that are degenerate with them. Those within 0.3 eV can differ, since a flatter band nearby can outweigh that state.", "The rest of the states lies in shells that aren't named, such as most elements' outer s, or in no orbital, as between the atoms. Most metals' empty p shells aren't projected on, so their neighbours' counts and shares take in part of that weight.", "These states are calculated without spin–orbit coupling, which would split Pt 5d and Se 4p.", "The remaining notes are on the crystal's structure and ground state.", "In a crystal of molecules, the gap in r²SCAN+rVV10 was typically 35 to 45% narrower than by G₀W₀ in our tests.", "With spin–orbit coupling a gap in r²SCAN+rVV10 is usually too narrow, so it needn't be nearer the real one than the gap without."], "caution": "Some of these results are doubtful; see the notes after them.", "values": {"filled_shells": {"N 2p": {"electrons_per_atom": 3.9, "centre_eV": -6.73, "lower_mark_eV": -9.2, "upper_mark_eV": -3.0}, "H 1s": {"electrons_per_atom": 0.6, "centre_eV": -6.16, "lower_mark_eV": -10.2, "upper_mark_eV": -3.3}, "Pt 5d": {"electrons_per_atom": 8.6, "centre_eV": -1.79, "lower_mark_eV": -5.0, "upper_mark_eV": -0.2}, "C 2p": {"electrons_per_atom": 2.9, "centre_eV": -5.04, "lower_mark_eV": -9.3, "upper_mark_eV": -1.5}, "Se 4p": {"electrons_per_atom": 3.6, "centre_eV": -3.82, "lower_mark_eV": -7.1, "upper_mark_eV": -1.5}, "Cl 3p": {"electrons_per_atom": 5.5, "centre_eV": -2.39, "lower_mark_eV": -4.4, "upper_mark_eV": -0.6}}, "shares_within_0.3_eV_of_the_valence_band_top_percent": {"Pt 5d": 69, "Cl 3p": 10, "C 2p": 5, "Se 4p": 4, "N 2p": 1, "the rest": 11}, "shares_within_0.3_eV_of_the_conduction_band_bottom_percent": {"Pt 5d": 39, "Cl 3p": 18, "Se 4p": 16, "C 2p": 9, "N 2p": 7, "H 1s": 1, "the rest": 10}, "shares_of_the_highest_filled_state_percent": {"Pt 5d": 73, "Cl 3p": 4, "Se 4p": 4, "C 2p": 4, "N 2p": 2, "the rest": 13}, "shares_of_the_lowest_empty_state_percent": {"Pt 5d": 39, "Cl 3p": 17, "Se 4p": 13, "C 2p": 11, "N 2p": 7, "H 1s": 2, "the rest": 11}}, "structure": {"cell": {"a": 7.786, "b": 8.266, "c": 8.37, "alpha": 84.02, "beta": 87.61, "gamma": 86.13}, "sites": [["N", "2i", 0.25, 0.3233, -0.0081], ["H", "2i", 0.0403, 0.8829, 0.2095], ["H", "2i", -0.0003, 0.4053, 0.7001], ["H", "2i", 0.1239, 0.349, 0.9634], ["H", "2i", 0.1356, 0.8983, 0.6622], ["H", "2i", 0.1658, 0.1438, 0.1668], ["H", "2i", 0.216, 0.4802, 0.4836], ["H", "2i", 0.2493, 0.0678, -0.0127], ["H", "2i", 0.3238, 0.3293, 0.8873], ["H", "2i", 0.3462, 0.9705, 0.4451], ["H", "2i", 0.4621, 0.0052, 0.2106], ["H", "2i", 0.4531, 0.8542, 0.9444], ["Pt", "2i", 0.3238, 0.5003, 0.1232], ["C", "2i", 0.0549, 0.1474, 0.6958], ["C", "2i", 0.0771, 0.3106, 0.6445], ["C", "2i", 0.1529, 0.0259, 0.6243], ["C", "2i", 0.197, 0.3532, 0.5224], ["C", "2i", 0.268, 0.1553, 0.0738], ["C", "2i", 0.2729, 0.0669, 0.5011], ["C", "2i", 0.293, 0.2304, 0.4508], ["C", "2i", 0.4428, 0.1255, 0.1452], ["Se", "2i", 0.4714, 0.293, 0.2914], ["Cl", "2i", 0.1638, 0.6902, 0.9514], ["Cl", "2i", 0.4118, 0.7, 0.2714]], "relaxed_in": "r²SCAN+rVV10", "starting_structure": "a measured one from the Crystallography Open Database"}, "ground_state": {"method": "r²SCAN+rVV10", "program": "our DFT code", "energy_above_hull_meV_per_atom": 164, "magnetic_order": "none"}, "notes_on_the_results": {"notes": ["What a shell has below the lowest energy that is counted, as in the 2s bands of N, O and F, is left out, so its count can be short. That limit may run through a band here, so the marks and centres of H 1s may depend on it."]}, "run_times": {"this_property": ["Our DFT code, r²SCAN+rVV10 single point with density of states (48 atoms, 36 k-points, 7×7×7 k-mesh for the density of states): 76 s on 16 vCPUs (AMD EPYC)."]}}